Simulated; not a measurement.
{"formula": "Zr6NiGa2", "space_group": "P-62m", "property": "orbital make-up of the electronic states", "method": {"name": "r²SCAN, with Löwdin's projections of the states", "program": "our DFT code", "known_error": "In our tests on 61 crystals, our DFT code and VASP agreed within 0.05 eV on a centre and 1 point on a share nine times in ten, but another choice of orbitals often changes a share by 10 to 60% of itself, and typically moves a centre by 0.1 eV, or by 0.3 for an early metal's d and 0.7 for a metal's p."}, "notes": ["Our DFT code projects the states on free atoms' orbitals, made orthogonal by Löwdin's method, and our own script averages over energy, so counts and shares are approximate.", "A shell's centre is the mean energy of the middle 80% of its filled states, over all its element's atoms, and its marks are the means around their 10% and 90% points. Its count includes its share of the bonds, so a formally empty shell has one too.", "Energies are from the Fermi level, and states are counted down to −12 eV, or −17 for Zr 4d, Ga 4s and Ga 4p. A shell may have gaps between its marks, so its centre is a mean and needn't be a level. Weight in a distant band can pull a mark far out, and the centre too.", "Densities of states are of both spins, and are converged to about 5%, except beside narrow peaks and in dips. Those at the Fermi level are averaged over about 0.1 eV, so beside a steep edge they take in its tail.", "The rest of the states lies in shells that aren't named, such as most elements' outer s, or in no orbital, as between the atoms. Most metals' empty p shells aren't projected on, so their neighbours' counts and shares take in part of that weight."], "caution": "The crystal's structure or ground state is in some doubt; see the notes after the results.", "structure": {"cell": {"a": 7.804, "c": 3.401}, "sites": [["Zr", "3f", 0.4053, 0, 0], ["Zr", "3g", 0.7474, 0, 0.5], ["Ni", "1a", 0, 0, 0], ["Ga", "2d", "1/3", "2/3", 0.5]], "relaxed_in": "r²SCAN", "starting_structure": "a calculated one from the Materials Project"}, "values": {"filled_shells": {"Zr 4d": {"electrons_per_atom": 3.0, "centre_eV": -1.48, "lower_mark_eV": -3.8, "upper_mark_eV": -0.2}, "Ni 3d": {"electrons_per_atom": 8.7, "centre_eV": -2.68, "lower_mark_eV": -3.2, "upper_mark_eV": -1.6}, "Ga 4s": {"electrons_per_atom": 1.2, "centre_eV": -6.37, "lower_mark_eV": -7.5, "upper_mark_eV": -3.3}, "Ga 4p": {"electrons_per_atom": 2.4, "centre_eV": -2.0, "lower_mark_eV": -4.1, "upper_mark_eV": -0.5}}, "states_at_the_fermi_level_per_eV_per_atom": 1.07, "mean_states_per_eV_per_atom_in_ranges_from_the_fermi_level": {"−1.5 to 0 eV": 1.13, "−0.3 to 0 eV": 1.17, "0 to 0.3 eV": 0.88, "0 to 1.5 eV": 0.77}, "shares_at_the_fermi_level_percent": {"Zr 4d": 75, "Ga 4p": 7, "Ni 3d": 4, "the rest": 14}, "states_at_the_fermi_level_per_eV_per_atom_of_its_element": {"Zr 4d": 1.2, "Ni 3d": 0.37, "Ga 4s": 0.022, "Ga 4p": 0.34}}, "ground_state": {"method": "r²SCAN", "program": "our DFT code", "energy_above_hull_meV_per_atom": 11, "magnetic_order": "ferromagnetic", "kind_of_order_is_decided_in_this_method": false}, "notes_on_the_results": {"notes": ["Within 1.5 eV of the Fermi level the density of states, per eV and atom and averaged over about 0.1 eV, is highest (1.35) at −0.50 eV. It stays above half of that from −1.58 to +0.78 eV. Within 1.5 eV of the Fermi level it is lowest (0.57) at +1.10 eV.", "The remaining notes are on the crystal's structure and ground state.", "The magnetic order is undecided, since the lowest states are too close to rank with confidence. DFT often gives a metal weak moments that the real one lacks, so this one's may not be real."]}, "run_times": {"this_property": ["Our DFT code, r²SCAN single point with density of states, 3 runs (9 atoms, 1,900-point k-mesh for the density of states, spin-polarised): from 53 s to 2.4 min (both of those: 360 k-points) on 16 vCPUs, summing to 4.5 min."]}}